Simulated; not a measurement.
{"formula": "Ba6RhPt2Au", "space_group": "R3", "property": "magnetic ground state among collinear orders", "method": {"name": "r²SCAN", "program": "dft", "known_error": "On metals with no moment on V to Ni or in an f shell in our tests, it told rightly whether a magnet has a net moment or is an antiferromagnet in 4 of 7, gave moments to 7 of 18 that have no magnetic order, and made weak magnets' moments several times too large. Its competing phases and elements may have used any of our builds. Put on one zero, their energies agreed within 0.13 meV per atom in nine of ten, but about one magnetic run in fifty ended in another state."}, "notes": ["The values with spin–orbit coupling rest on a further run, with no atom moved and the spins started along c. All the others leave it out.", "This is the lowest state found from two collinear starts."], "caution": "Some of these results are doubtful; see the notes after them.", "values": {"magnetic_order": "ferromagnetic", "kind_of_order_is_decided_in_this_method": false, "net_moment_μB_per_formula_unit": 0.33, "magnetisation_T": 0.01, "spin_polarisation_at_fermi_level_percent": -26, "with_spin_orbit": {"net_spin_moment_μB_per_formula_unit": 0.46}, "without_it_on_the_same_k_points": {"net_spin_moment_μB_per_formula_unit": 0.51}}, "structure": {"cell": {"a": 7.83, "c": 22.25}, "sites": [["Ba", "9b", 0.0008, 0.3376, 0], ["Ba", "9b", 0.034, 0.6828, 0.494], ["Rh", "3a", 0, 0, 0.742], ["Pt", "3a", 0, 0, 0.4151], ["Pt", "3a", 0, 0, 0.9207], ["Au", "3a", 0, 0, 0.2395]], "relaxed_in": "r²SCAN", "starting_structure": "a calculated one from the Alexandria database"}, "ground_state": {"method": "r²SCAN", "program": "dft", "energy_above_hull_meV_per_atom": 53}, "notes_on_the_results": {"notes": ["The polarisation is averaged over about 0.1 eV, and is negative since it favours the minority spin.", "The magnetic order is undecided, since no order with opposed spins was tried. The values are for parallel spins. The moment lies between the atoms. DFT often gives a metal weak moments that the real one lacks, so this one's may not be real.", "Its states at the Fermi level have no value with spin–orbit coupling, since the ground state and the further runs with it and without it don't all have the same net moment, which may or may not be the coupling's doing."]}}